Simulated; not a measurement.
{"formula": "SrPd3Si", "space_group": "Imma", "property": "relaxed structure and formation energy", "method": {"name": "r²SCAN", "program": "dft", "known_error": "On alloys and other crystals with few anions or none in our tests, it missed measured formation enthalpies by 0.05 eV per atom and volumes by 1.5% on average. Its competing phases and elements may have used any of our builds. Put on one zero, their energies agreed within 0.13 meV per atom in nine of ten, but about one magnetic run in fifty ended in another state."}, "notes": ["A learned potential took the relaxation's first steps, and DFT finished it. No distortion of lower symmetry was looked for, except any that an order of spins or orbitals brings, so the crystal may be unstable against one.", "The hull is built from a list of measured and predicted phases of these elements, in the same method. Most of those were relaxed by a learned potential and then loosely by DFT, which in a few left the potential's cell as it was.", "In our tests the cohesive energies of 22 transition metals missed by 0.4 eV per atom on average, and a compound carries its elements' errors in proportion.", "The states at the Fermi level are averaged over about 0.1 eV.", "A label such as Pd1 counts that element's sites, in the structure's order.", "The formation energy is relative to fcc Sr (ferromagnetic in r²SCAN, unlike the real metal; the moments lower that metal by about 8 meV per Sr atom), fcc Pd (ferromagnetic in r²SCAN, unlike the real metal; the moments lower that metal by about 10 meV per Pd atom) and diamond Si."], "values": {"formation_energy_eV_per_atom": -0.715, "energy_above_hull_meV_per_atom": 60, "cohesive_energy_eV_per_atom": 4.47, "band_gap_eV": 0.0, "states_at_fermi_level_per_eV_per_atom": 0.4, "unenhanced_sommerfeld_coefficient_mJ_per_K2_per_mol_of_atoms": 0.95, "density_g_per_cm3": 7.21, "volume_Å3_per_atom": 20.03, "magnetic_order": "none", "dimensions_of_bonding": 3, "is_polar": false, "nearest_neighbours_Å": {"Pd–Si": 2.4, "Sr–Pd": 3.09}, "neighbours": {"Sr": "11 Pd at 3.09 to 3.43 Å", "Pd1": "2 Si at 2.41 Å (143° apart), 4 Pd at 2.73 Å and 3 Sr (2 at 3.09 and 1 at 3.43 Å)", "Pd2": "2 Si at 2.40 Å (168° apart), 4 Pd (2 at 2.73 and 2 at 2.87 Å) and 4 Sr (2 at 3.30 and 2 at 3.37 Å)", "Si": "6 Pd (4 at 2.40 and 2 at 2.41 Å)"}, "shortest_distances_of_other_pairs_Å": {"Sr–Si": 3.69}, "lowest_mixture_of_other_formulas": [{"formula": "Sr3Pd7Si2", "space_group": "R-3m", "share_of_atoms": 0.6, "formation_energy_eV_per_atom": -0.747, "structure_is_by_analogy": true}, {"formula": "SrPd5Si2", "space_group": "Immm", "share_of_atoms": 0.4, "formation_energy_eV_per_atom": -0.738, "structure_is_from": "Alexandria"}], "energy_above_that_mixture_meV_per_atom": 29}, "structure": {"cell": {"a": 5.74, "b": 9.139, "c": 7.638}, "sites": [["Sr", "4e", 0, 0.25, 0.4504], ["Pd", "4e", 0, 0.25, 0.8994], ["Pd", "8g", 0.25, 0.5285, 0.25], ["Si", "4a", 0, 0, 0]], "relaxed_in": "r²SCAN", "before_relaxation": {"source": "a calculated one from the Alexandria database", "space_group": "Imma", "cell": {"a": 5.815, "b": 9.213, "c": 7.671}, "sites": [["Sr", "4e", 0, 0.25, 0.4527], ["Pd", "4e", 0, 0.25, 0.9012], ["Pd", "8g", 0.25, 0.5271, 0.25], ["Si", "4a", 0, 0, 0]]}}, "notes_on_the_results": {"notes": ["The crystal lies 60 meV per atom above another structure of this formula, one built by analogy with a form of SrPd₃P, in space group P4mm. That structure has a formation energy of −0.775 eV per atom and 18.9 Å³ per atom, and is listed with 40 atoms in its primitive cell. On its own mesh of k-points, that structure's gap is zero in r²SCAN.", "The relaxed crystal is itself among the listed phases, one from Alexandria.", "No lower state came from starting with parallel spins."]}, "run_times": {"relaxation_and_ground_state": ["The learned potential PET-MAD, first guess at the structure, which DFT may not use (10 atoms): 7 s on 4 vCPUs (AMD EPYC).", "r²SCAN single point, 4 runs (10 atoms): from 7 s (160 k-points, light settings) to 21 s (160 k-points, spin-polarised, light settings) on 4 vCPUs, summing to 56 s.", "r²SCAN single point (10 atoms, 576 k-points): 17 s on 16 vCPUs (Intel Xeon).", "r²SCAN relaxation (10 atoms, 240 k-points, 6 steps): 18 s on 16 vCPUs (Intel Xeon).", "r²SCAN single point with band energies (10 atoms, 256 k-points, bands at 188 k-points): 17 s on 16 vCPUs (Intel Xeon).", "Together these used 18 vCPU-minutes."]}}